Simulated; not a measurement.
{"formula": "MgRu2Al2", "space_group": "P4/mbm", "property": "orbital make-up of the electronic states", "method": {"name": "r²SCAN, with Löwdin's projections of the states", "program": "our DFT code", "known_error": "In our tests on 61 crystals, our DFT code and VASP agreed within 0.05 eV on a centre and 1 point on a share nine times in ten, but another choice of orbitals often changes a share by 10 to 60% of itself, and typically moves a centre by 0.1 eV, or by 0.3 for an early metal's d and 0.7 for a metal's p."}, "notes": ["Our DFT code projects the states on free atoms' orbitals, made orthogonal by Löwdin's method, and our own script averages over energy, so counts and shares are approximate.", "A shell's centre is the mean energy of the middle 80% of its filled states, over all its element's atoms, and its marks are the means around their 10% and 90% points. Its count includes its share of the bonds, so a formally empty shell has one too.", "Energies are from the Fermi level, and states are counted down to −12 eV, or −17 for Al 3p. A shell may have gaps between its marks, so its centre is a mean and needn't be a level. Weight in a distant band can pull a mark far out, and the centre too.", "Densities of states are of both spins, and are converged to about 5%, except beside narrow peaks and in dips. Those at the Fermi level are averaged over about 0.1 eV, so beside a steep edge they take in its tail.", "The rest of the states lies in shells that aren't named, such as most elements' outer s, or in no orbital, as between the atoms. Most metals' empty p shells aren't projected on, so their neighbours' counts and shares take in part of that weight."], "structure": {"cell": {"a": 6.917, "c": 3.047}, "sites": [["Mg", "2a", 0, 0, 0], ["Ru", "4h", 0.1617, 0.6617, 0.5], ["Al", "4g", 0.3676, 0.8676, 0]], "relaxed_in": "r²SCAN", "starting_structure": "a calculated one from the Alexandria database"}, "values": {"filled_shells": {"Ru 4d": {"electrons_per_atom": 7.8, "centre_eV": -2.27, "lower_mark_eV": -4.5, "upper_mark_eV": -0.7}, "Al 3p": {"electrons_per_atom": 2.2, "centre_eV": -3.66, "lower_mark_eV": -6.8, "upper_mark_eV": -1.3}}, "states_at_the_fermi_level_per_eV_per_atom": 0.3, "mean_states_per_eV_per_atom_in_ranges_from_the_fermi_level": {"−1.5 to 0 eV": 0.77, "−0.3 to 0 eV": 0.32, "0 to 0.3 eV": 0.31, "0 to 1.5 eV": 0.36}, "shares_at_the_fermi_level_percent": {"Ru 4d": 73, "Al 3p": 17, "the rest": 10}, "states_at_the_fermi_level_per_eV_per_atom_of_its_element": {"Ru 4d": 0.56, "Al 3p": 0.13}}, "ground_state": {"method": "r²SCAN", "program": "our DFT code", "energy_above_hull_meV_per_atom": 82, "magnetic_order": "none"}, "notes_on_the_results": {"notes": ["Within 1.5 eV of the Fermi level the density of states, per eV and atom and averaged over about 0.1 eV, is highest (1.17) at −1.35 eV. Within 1.5 eV of the Fermi level it is lowest (0.24) at the upper end of that range."]}, "run_times": {"this_property": ["Our DFT code, r²SCAN single point with density of states (10 atoms, 300 k-points, 2,200-point k-mesh for the density of states): 13 s on 16 vCPUs (AMD EPYC)."]}}